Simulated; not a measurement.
{"series": "Ions by the loss of O from WOIₙ, in the gas", "what_changes": "the number of I ligands, n", "about": "These values are gathered from the members' own records, and the series may have further members that aren't given here. A pair of members is compared in the methods that have both. The methods disagree on it if two put it in opposite orders, each by more than any stated margin, and it's otherwise too close to tell if one is within that margin. Signs are counted likewise. A percentage is null where the mean size is within the margin. Agreement between methods doesn't show that they're right.", "quantities": [{"quantity": "the threshold at 0 K of dissociative attachment, with the electron on what is lost, in eV", "methods_and_checks": ["A threshold is the least energy that an electron has to bring for the parts at rest, with no barrier or resonance calculated, and a negative one means that the step gives out energy. Single points in PySCF, in a triple-zeta basis with diffuse functions (quadruple zeta for CCSD(T)), on ωB97X-D3(BJ) structures, with a shared spin–orbit shift and, unless the value is vertical, zero-point energy. A member may never have been made. Each ion has the lowest form that any start reached. Other isomers weren't searched for, and may lie lower. Thresholds of attachment aren't checked against measurements."], "members": [{"member": "e⁻ + WO → W + O⁻", "note": "The methods disagree on the spin of WO: the singlet is lower in r²SCAN-D4, by up to 0.03 eV. The relaxed WO is taken as the triplet in every method. CCSD(T) is unsure, since its triples move it by 0.64 eV for this value. Its own record has more doubts.", "ωB97M-V": 5.84, "PBE0-D3(BJ)": 5.44, "r²SCAN-D4": 5.44, "B2GP-PLYP-D3(BJ)": 6.26, "CCSD(T)": 6.01}, {"member": "e⁻ + WOI → WI + O⁻", "ωB97M-V": 5.91, "PBE0-D3(BJ)": 5.9, "r²SCAN-D4": 6.1, "B2GP-PLYP-D3(BJ)": 6.33, "CCSD(T)": 6.15}, {"member": "e⁻ + WOI2 → WI2 + O⁻", "ωB97M-V": 6.07, "PBE0-D3(BJ)": 6.09, "r²SCAN-D4": 6.3, "B2GP-PLYP-D3(BJ)": 6.53, "CCSD(T)": 6.29}], "agreement": {"margin": 0.05, "all methods": {"on_each_member's_sign": {"agree": 3, "disagree": 0}, "on_each_pair's_order": {"agree": 3, "disagree": 0}}, "PBE0-D3(BJ) against ωB97M-V": {"on_each_member's_sign": {"agree": 3, "disagree": 0}, "on_each_pair's_order": {"agree": 3, "disagree": 0}, "mean_difference": -0.13, "mean_absolute_difference_as_percent_of_the_mean_size": 2.4, "mean_absolute_difference_in_changes_between_members_as_percent_of_their_mean_size": 182.6}, "r²SCAN-D4 against ωB97M-V": {"on_each_member's_sign": {"agree": 3, "disagree": 0}, "on_each_pair's_order": {"agree": 3, "disagree": 0}, "mean_difference": 0.00667, "mean_absolute_difference_as_percent_of_the_mean_size": 4.6, "mean_absolute_difference_in_changes_between_members_as_percent_of_their_mean_size": 273.9}, "B2GP-PLYP-D3(BJ) against ωB97M-V": {"on_each_member's_sign": {"agree": 3, "disagree": 0}, "on_each_pair's_order": {"agree": 3, "disagree": 0}, "mean_difference": 0.433, "mean_absolute_difference_as_percent_of_the_mean_size": 7.3, "mean_absolute_difference_in_changes_between_members_as_percent_of_their_mean_size": 17.4}, "CCSD(T) against ωB97M-V": {"on_each_member's_sign": {"agree": 3, "disagree": 0}, "on_each_pair's_order": {"agree": 3, "disagree": 0}, "mean_difference": 0.21, "mean_absolute_difference_as_percent_of_the_mean_size": 3.5, "mean_absolute_difference_in_changes_between_members_as_percent_of_their_mean_size": 30.4}}}, {"quantity": "the threshold at 0 K of dissociative ionisation, in eV", "methods_and_checks": ["A threshold is the least energy that an electron has to bring for the parts at rest, with no barrier or resonance calculated, and a negative one means that the step gives out energy. Single points in PySCF, in a triple-zeta basis with diffuse functions (quadruple zeta for CCSD(T)), on ωB97X-D3(BJ) structures, with a shared spin–orbit shift and, unless the value is vertical, zero-point energy. A member may never have been made. Each ion has the lowest form that any start reached. Other isomers weren't searched for, and may lie lower. The check that follows covers only the members that are marked as within it. On 16 measured thresholds of dissociative ionisation (of halomethanes, three hydrides and three carbonyls), ωB97M-V is off by a mean of 0.25 eV (2.1%), which passes the limit of 3% that was set beforehand, as do its trends."], "members": [{"member": "e⁻ + WO → W⁺ + O + 2 e⁻", "note": "The methods disagree on the spin of WO: the singlet is lower in r²SCAN-D4, by up to 0.03 eV. The relaxed WO is taken as the triplet in every method. CCSD(T) is unsure, since its triples move it by 0.89 eV for this value. Its own record has more doubts.", "ωB97M-V": 14.89, "PBE0-D3(BJ)": 14.62, "r²SCAN-D4": 14.85, "B2GP-PLYP-D3(BJ)": 15.16, "CCSD(T)": 15.04}, {"member": "e⁻ + WOI → WI⁺ + O + 2 e⁻", "ωB97M-V": 15.02, "PBE0-D3(BJ)": 14.89, "r²SCAN-D4": 15.22, "B2GP-PLYP-D3(BJ)": 15.2, "CCSD(T)": 15.09}, {"member": "e⁻ + WOI2 → WI2⁺ + O + 2 e⁻", "ωB97M-V": 15.38, "PBE0-D3(BJ)": 15.14, "r²SCAN-D4": 15.37, "B2GP-PLYP-D3(BJ)": 15.44, "CCSD(T)": 15.3}], "agreement": {"margin": 0.05, "all methods": {"on_each_member's_sign": {"agree": 3, "disagree": 0}, "on_each_pair's_order": {"agree": 2, "disagree": 0, "too_close_to_tell": 1}}, "PBE0-D3(BJ) against ωB97M-V": {"on_each_member's_sign": {"agree": 3, "disagree": 0}, "on_each_pair's_order": {"agree": 3, "disagree": 0}, "mean_difference": -0.213, "mean_absolute_difference_as_percent_of_the_mean_size": 1.4, "mean_absolute_difference_in_changes_between_members_as_percent_of_their_mean_size": 28.6}, "r²SCAN-D4 against ωB97M-V": {"on_each_member's_sign": {"agree": 3, "disagree": 0}, "on_each_pair's_order": {"agree": 3, "disagree": 0}, "mean_difference": 0.05, "mean_absolute_difference_as_percent_of_the_mean_size": 0.6, "mean_absolute_difference_in_changes_between_members_as_percent_of_their_mean_size": 49.0}, "B2GP-PLYP-D3(BJ) against ωB97M-V": {"on_each_member's_sign": {"agree": 3, "disagree": 0}, "on_each_pair's_order": {"agree": 2, "disagree": 0, "too_close_to_tell": 1}, "mean_difference": 0.17, "mean_absolute_difference_as_percent_of_the_mean_size": 1.1, "mean_absolute_difference_in_changes_between_members_as_percent_of_their_mean_size": 42.9}, "CCSD(T) against ωB97M-V": {"on_each_member's_sign": {"agree": 3, "disagree": 0}, "on_each_pair's_order": {"agree": 2, "disagree": 0, "too_close_to_tell": 1}, "mean_difference": 0.0467, "mean_absolute_difference_as_percent_of_the_mean_size": 0.7, "mean_absolute_difference_in_changes_between_members_as_percent_of_their_mean_size": 46.9}}}, {"quantity": "the threshold at 0 K of dissociative attachment, with the electron on what remains, in eV", "methods_and_checks": ["A threshold is the least energy that an electron has to bring for the parts at rest, with no barrier or resonance calculated, and a negative one means that the step gives out energy. Single points in PySCF, in a triple-zeta basis with diffuse functions (quadruple zeta for CCSD(T)), on ωB97X-D3(BJ) structures, with a shared spin–orbit shift and, unless the value is vertical, zero-point energy. A member may never have been made. Each ion has the lowest form that any start reached. Other isomers weren't searched for, and may lie lower. Thresholds of attachment aren't checked against measurements."], "members": [{"member": "e⁻ + WO → W⁻ + O", "note": "The methods disagree on the spin of WO: the singlet is lower in r²SCAN-D4, by up to 0.03 eV. The relaxed WO is taken as the triplet in every method. The spin–orbit shift, which is only rough for a transition metal's ions, is 0.15 eV for this value.", "ωB97M-V": 6.25, "PBE0-D3(BJ)": 6.05, "r²SCAN-D4": 6.23, "B2GP-PLYP-D3(BJ)": 6.62, "CCSD(T)": 6.31}, {"member": "e⁻ + WOI → WI⁻ + O", "note": "The methods disagree on the spin of WI⁻: the septet is lower in PBE0-D3(BJ) and r²SCAN-D4, by up to 0.22 eV. The relaxed WI⁻ is taken as the quintet in every method.", "ωB97M-V": 5.57, "PBE0-D3(BJ)": 5.8, "r²SCAN-D4": 6.18, "B2GP-PLYP-D3(BJ)": 6.07, "CCSD(T)": 5.77}, {"member": "e⁻ + WOI2 → WI2⁻ + O", "note": "CCSD(T) is unsure, since its triples move it by 0.71 eV for this value.", "ωB97M-V": 5.19, "PBE0-D3(BJ)": 5.1, "r²SCAN-D4": 5.49, "B2GP-PLYP-D3(BJ)": 5.67, "CCSD(T)": 5.31}], "agreement": {"margin": 0.05, "all methods": {"on_each_member's_sign": {"agree": 3, "disagree": 0}, "on_each_pair's_order": {"agree": 2, "disagree": 0, "too_close_to_tell": 1}}, "PBE0-D3(BJ) against ωB97M-V": {"on_each_member's_sign": {"agree": 3, "disagree": 0}, "on_each_pair's_order": {"agree": 3, "disagree": 0}, "mean_difference": -0.02, "mean_absolute_difference_as_percent_of_the_mean_size": 3.1, "mean_absolute_difference_in_changes_between_members_as_percent_of_their_mean_size": 40.6}, "r²SCAN-D4 against ωB97M-V": {"on_each_member's_sign": {"agree": 3, "disagree": 0}, "on_each_pair's_order": {"agree": 2, "disagree": 0, "too_close_to_tell": 1}, "mean_difference": 0.297, "mean_absolute_difference_as_percent_of_the_mean_size": 5.5, "mean_absolute_difference_in_changes_between_members_as_percent_of_their_mean_size": 59.4}, "B2GP-PLYP-D3(BJ) against ωB97M-V": {"on_each_member's_sign": {"agree": 3, "disagree": 0}, "on_each_pair's_order": {"agree": 3, "disagree": 0}, "mean_difference": 0.45, "mean_absolute_difference_as_percent_of_the_mean_size": 7.9, "mean_absolute_difference_in_changes_between_members_as_percent_of_their_mean_size": 12.3}, "CCSD(T) against ωB97M-V": {"on_each_member's_sign": {"agree": 3, "disagree": 0}, "on_each_pair's_order": {"agree": 3, "disagree": 0}, "mean_difference": 0.127, "mean_absolute_difference_as_percent_of_the_mean_size": 2.2, "mean_absolute_difference_in_changes_between_members_as_percent_of_their_mean_size": 13.2}}}]}